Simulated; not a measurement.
{"formula": "KSc2F7", "space_group": "Cmmm", "property": "point defect", "of": {"defect": "Hf on Sc's site"}, "method": {"name": "HSE06 supercell at one k-point, with the atoms held where r²SCAN left them after a search in PBEsol, and corrected for its size", "program": "VASP 6.6.1, with our DFT code for the band gap and the permittivities, and pydefect 0.10.1 for the correction"}, "notes": ["Charges from +1 to −1 were calculated, in a supercell of 60 atoms whose images lie 10.2 Å apart. There, at one mean-value k-point, away from Γ, VASP relaxed eleven defect structures with PBEsol, and then, with r²SCAN, the best at each charge that the defect held. A relaxation stops, often at its first step in the second functional, once it is predicted to gain under 4 meV more in the first or 8 meV in the second, and that gain is counted. One that runs out of steps may have up to 50 meV left. The size correction (after Kumagai and Oba) uses a static permittivity of 7.5 to 11.6 by axis.", "Each charge's spin was chosen at a k-point that splits degenerate levels, and in PBEsol unless another came close there, so a higher one may be the true one. Only the nearest neighbours are listed, so longer bonds may be left out.", "Spin–orbit coupling is left out, though it is strong in the 5d shell of Hf, so any level or spin that involves that shell is less sure.", "The remaining notes are on the crystal's structure and ground state.", "The gap of a halide in r²SCAN is typically 25 to 35% too narrow, by our tests."], "caution": "Some of these results are doubtful; see the notes after them.", "structure": {"cell": {"a": 6.525, "b": 10.59, "c": 4.043}, "sites": [["K", "2a", 0, 0, 0], ["Sc", "4j", 0, 0.3068, 0.5], ["F", "2c", 0.5, 0, 0.5], ["F", "4i", 0, 0.2968, 0], ["F", "8q", 0.1893, 0.1444, 0.5]], "relaxed_in": "r²SCAN", "starting_structure": "a calculated one from the Materials Project"}, "values": {"host_band_gap_eV": 8.34, "stable_charges": null, "transition_levels": [{"charges": "+1/-1", "above_valence_band_eV": null, "below_conduction_band_eV": null}]}, "ground_state": {"method": "r²SCAN", "program": "our DFT code", "energy_above_hull_meV_per_atom": 0, "magnetic_order": "none"}, "notes_on_the_results": {"notes": ["VASP then ran HSE06 on three of the defect's structures and on the perfect cell, with the atoms held. Those are the states that were stable in r²SCAN or might become so, with any other spin that lay lowest in PBEsol but that neither of the two could hold, and the hybrid hasn't tested any other charge. The valence-band top is the perfect cell's highest level, moved by r²SCAN's step from its k-point to the true top, and the gap of 8.3 eV is HSE06's by our DFT code.", "As the Fermi level rises through the gap, the defect's charge seems to go from +1 to −1. (+1/−1) isn't settled: at a charge of 0, the study in r²SCAN, with self-interaction taken out, traps its electron, and the hybrid binds it less than that study does, and by under 0.6 eV if at all, on a structure from that study. Whatever that state's energy, the charges +1 and −1 cross 7.97 eV above the valence-band top and 0.37 eV below the conduction-band bottom, so the donor level is at least that deep. The charge of −1 may not be stable at all, since the state at a charge of 0 may lie lower.", "Counting from the valence-band top, the study from r²SCAN's energies, in the same gap, has (+1/0) at 6.80 eV. That study's energy at a charge of 0 isn't plain r²SCAN's, whose self-interaction tends to spread a carrier. The trapped electron's energy is taken from its orbital, as calculated in the same structure without that carrier.", "At a charge of +1, it has 7 F at 1.99 to 2.08 Å, where Sc had 7 F at 2.02 to 2.12 Å. At a charge of −1, it has 7 F at 2.06 to 2.28 Å, where Sc had 7 F at 2.02 to 2.12 Å, and lies 0.4 Å off the site, and one F atom has moved 1.2 Å off its site.", "With self-interaction taken out, the study in r²SCAN traps an electron 1.54 eV from the conduction-band bottom, at a charge of 0. Methods can differ by half an eV or more on such a carrier, even on one structure.", "Where Hf has a partly filled d or f shell, its levels are less sure, since its structures and spins come from semilocal functionals, and a hybrid too can misplace such a shell. At a charge of −1 the extra electrons spread widely from each of the search's usual starting structures that settled in PBEsol, whose conduction band lies too low. So four distorted starting structures were relaxed again at a k-point where that band lies 0.15 eV higher. The lowest structure that kept those electrons localised was relaxed in r²SCAN at the usual k-point, and kept them there too.", "These further numbers aren't settled. A state at a charge of 0 isn't counted, since a carrier is bound less than in r²SCAN with its self-interaction taken out. If it is counted, then by HSE06's own states, at +1, 0 and −1, the metastable (+1/0) lies 0.03 eV below the conduction-band bottom.", "No starting structure put a second electron into the first one's distortion, so a state with two may lie lower than any here, which would deepen its level or add one.", "HSE06 often makes so wide a gap too narrow, by a few tenths of an eV or, in the widest, by over 2 eV, so levels may lie further from one edge or both than is given, and one just inside the true gap may be missed."], "on_the_method": {"known_error": "Twenty donors' levels were 0.13 eV from measured ones on average, but the eight deeper than 0.1 eV were 0.3 off and the worst 1.2."}}, "run_times": {"this_property": ["Our DFT code, r²SCAN single point (10 atoms, 72 k-points): 8 s on 4 vCPUs (Intel Xeon).", "Our DFT code, HSE06 single point with band energies (10 atoms, 45 k-points, bands at 3 k-points): 15 s on 16 vCPUs (Intel Xeon).", "Our DFT code, r²SCAN single point with band energies (10 atoms, 175 k-points, bands at 4 k-points): 14 s on 4 vCPUs (Intel Xeon).", "Our DFT code, r²SCAN DFPT Γ-point phonons, permittivity and Born charges with their ground state (10 atoms, 72 k-points, further k-points of its own for the field's response): 17 s on 16 vCPUs (AMD EPYC).", "pydefect, finite-size charge corrections, 21 runs: 1 to 3 s each on 4 vCPUs (AMD EPYC), summing to 42 s.", "Its runs, timed or not, include those on the perfect crystal, and the semilocal search for the defect's structures."]}}